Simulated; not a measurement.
{"formula": "Pb2InAlS5", "space_group": "Cmc2_1", "property": "electric field gradients and quadrupole couplings", "method": {"name": "r²SCAN", "program": "dft", "known_error": "In our tests on 74 crystals, 83 quadrupole couplings of various elements lay typically 10% from the measured ones, and within 25% four times in five, though small ones can be far off."}, "notes": ["The gradients are for atoms at rest. Vzz is the tensor's principal value of largest size. A coupling is the size of eQVzz/h, for the isotope's tabulated quadrupole moment Q (Stone, IAEA, INDC(NDS)-0833, 2021). A site's number counts its element's sites in the structure's order.", "Spin–orbit coupling is left out, which can move the gradients at and beside Pb and In. In our tests it moved some heavy elements' by next to nothing, and Bi's in Bi₂Se₃ by over half.", "We haven't compared a gradient at Pb1 and Pb2 with measurement, so the known error doesn't cover it.", "The remaining notes are on the crystal's structure and ground state.", "Without spin–orbit coupling, the gap in r²SCAN of a compound of Pb, Bi or Po can be far wider than the real one, as it is in PbTe and Bi₂Te₃.", "With spin–orbit coupling a gap in r²SCAN is usually too narrow, so it needn't be nearer the real one than the gap without."], "caution": "Some of these results are doubtful; see the notes after them.", "structure": {"cell": {"a": 3.829, "b": 17.523, "c": 12.609}, "sites": [["Pb", "4a", 0, 0.1248, 0], ["Pb", "4a", 0, 0.1234, 0.3482], ["In", "4a", 0, 0.2048, 0.6401], ["Al", "4a", 0, 0.4439, 0.2368], ["S", "4a", 0, 0.0426, 0.6365], ["S", "4a", 0, 0.29, 0.9991], ["S", "4a", 0, 0.3181, 0.282], ["S", "4a", 0, 0.3516, 0.6579], ["S", "4a", 0, 0.4918, 0.888]], "relaxed_in": "r²SCAN", "starting_structure": "a calculated one from the Alexandria database"}, "values": {"sites": {"Pb1": {"Vzz_1e21_V_per_m2": -16.2, "asymmetry": 0.89}, "Pb2": {"Vzz_1e21_V_per_m2": 24.9, "asymmetry": 0.01}, "In": {"Vzz_1e21_V_per_m2": 3.23, "asymmetry": 0.73, "isotope": "115In", "quadrupole_coupling_size_MHz": 60.3, "highest_NQR_line_MHz": 9.61}, "Al": {"Vzz_1e21_V_per_m2": -1.32, "asymmetry": 0.53, "Vzz_axis": "towards a neighbouring S", "isotope": "27Al", "quadrupole_coupling_size_MHz": 4.68, "highest_NQR_line_MHz": 1.34}, "S1": {"Vzz_1e21_V_per_m2": 5.41, "asymmetry": 0.32, "isotope": "33S", "quadrupole_coupling_size_MHz": 9.08, "highest_NQR_line_MHz": 4.62}, "S2": {"Vzz_1e21_V_per_m2": 3.6, "asymmetry": 1.0, "isotope": "33S", "quadrupole_coupling_size_MHz": 6.04, "highest_NQR_line_MHz": 3.48}, "S3": {"Vzz_1e21_V_per_m2": -1.93, "asymmetry": 0.68, "isotope": "33S", "quadrupole_coupling_size_MHz": 3.24, "highest_NQR_line_MHz": 1.74}, "S4": {"Vzz_1e21_V_per_m2": 2.21, "asymmetry": 0.4, "isotope": "33S", "quadrupole_coupling_size_MHz": 3.72, "highest_NQR_line_MHz": 1.91}, "S5": {"Vzz_1e21_V_per_m2": 2.05, "asymmetry": 0.63, "isotope": "33S", "quadrupole_coupling_size_MHz": 3.44, "highest_NQR_line_MHz": 1.83}}}, "ground_state": {"method": "r²SCAN", "program": "dft", "energy_above_hull_meV_per_atom": 7, "magnetic_order": "none"}, "notes_on_the_results": {"notes": ["By Löwdin's projections, Al's p orbital along the axis of Vzz holds 0.55 electrons, and the two across it 0.53 each on average. These counts move charge from anions to cations, so they compare only between sites with like neighbours, and to about 0.03 electron. In our tests an imbalance of under 0.2 electron followed the gradient poorly.", "Where the asymmetry is near 1, Vzz's sign and axis say little."]}, "run_times": {"this_property": ["r²SCAN single point with electric field gradients (18 atoms, 120 k-points): 50 s on 4 vCPUs (Intel Xeon).", "r²SCAN single point (18 atoms, 120 k-points): 79 s on 4 vCPUs (Intel Xeon).", "Together these used 8.6 vCPU-minutes."]}}